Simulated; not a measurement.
{"subject": "Segregation of Br to the coincidence interface of Cu(111) with Ru(0001)", "series": ["Guests at the coincidence interface of Cu(111) with Ru(0001), in which the guest changes", "Br at the interfaces of Cu (fcc), in which the other material or the faces that meet changes"], "method": "Plane-wave PAW r²SCAN, at a cutoff of 450 eV, with no spin–orbit coupling, zero-point energy or entropy. The periodic cell has 139 sites and one guest for every 0.72 nm² of the interface, 9.1 Å from its images. Its size is fixed, and its second interface, whose atoms are held, is 14.7 Å away across the Cu. The learned potential PET-MAD proposed forms at the interface from 25 starts. r²SCAN relaxed 7 of those forms, mostly the likeliest to be lowest. The perfect crystal, in a cell of 108 sites, was searched likewise. The starts had the guest both on sites and in holes, and an atom that it replaces goes to the perfect crystal. A guest beside a vacancy wasn't tried, and a large one may lie lower there. Nor was it tried on the sites of the Ru or inside that, where it may lie lower. Relaxations ran to 0.015 eV/Å, looser than the program's default, on 6 k-points with a Gaussian smearing of 0.25 eV. Each energy is a single point on 35 k-points, at a smearing of 0.15 eV, with a search for lower electronic states, extrapolated to no smearing. In those the program solves a few k-points and interpolates to the rest, which isn't its default, and the search's trials take a coarser mesh. The other cells' meshes are about as dense. The other methods are such single points on r²SCAN's lowest structures, scaled to their own volume of Cu: PBEsol (360 eV, lengths × 0.9964) and RPBE (360 eV, lengths × 1.0269). Neighbours are an element's atoms up to 1.25 times as far as its nearest. A segregation energy is a form's energy less that of the guest's lowest form in the perfect crystal, so a negative one means that the interface binds it. Whether the guest would dissolve or precipitate isn't tested.", "known_errors": "In our tests on 6 cases at interfaces, twice the area moved the lowest segregation energy by 0.04 eV on average (8% of the mean size, and at most 0.11 eV), and the change in the work of separation by 0.07 eV on average (8% of the mean size, and at most 0.18 eV). Harder searches on other potentials found a form over 0.05 eV lower, in the bulk or at the interface, in none of 20 random cases, and on the faces in 4 of 20. None of those tests had a compound wire or SiO2. ", "lab_check": "Too few measurements could be compared to pass or fail our segregation energies at interfaces. Against the only one, a loosely measured enthalpy at Al's interface with Al₂O₃, r²SCAN bound the guest too weakly, by 57% of the measured size.", "clean_interface": {"method": "r²SCAN", "surface_cells_of_wire_and_partner": [13, 12], "angle_between_their_shortest_lattice_vectors_deg": 16.1, "wire_strain_percent": 0, "partner_principal_strains_percent": [-2.7, -2.7], "wire_thickness_A": 14.7, "partner_thickness_A": 8.7, "wire_atoms_in_a_full_layer": 13, "wire_atoms_added_at_the_interface": 0, "wires_outer_layers": [{"atoms": 13, "spacing_from_the_partners_first_layer_A": 2.29}], "pairs_across_the_interface": {"Cu-Ru": {"shortest_A": 2.47, "within_3.34_A": {"pairs_per_nm2": 58.4, "mean_A": 2.85}}}, "work_of_separation_J_m2": 3.27, "work_of_parting_one_layer_within_the_wire_J_m2": 3.22, "found_by": "learned potentials' searches over translations and the number of the wire's atoms, with the lowest forms relaxed in r²SCAN. The orientation and termination were chosen, and the interface was kept sharp."}, "in_the_perfect_crystal": [{"form": "in place of Cu", "r²SCAN": {"site_without_the_guest": {"neighbours": "12 Cu at a mean 2.53 Å", "Voronoi_volume_A3": 11.4}, "guest_to_neighbours_A": {"Cu": [2.64, 2.64, 2.64, 2.64, 2.64, 2.64, 2.64, 2.64, 2.64, 2.64, 2.64, 2.64]}, "guest_Voronoi_volume_A3": 13.0, "largest_move_of_the_host_A": 0.11, "guest_Bader_charge_e": -0.46}}], "at_the_interface": [{"form": "in place of Cu, 1.2 Å from the plane (the roomiest site)", "such_places_per_nm2": 4.17, "r²SCAN": {"site_without_the_guest": {"neighbours": "9 Cu at a mean 2.52 Å and 1 Ru at a mean 2.47 Å", "Voronoi_volume_A3": 12.2}, "guest_to_neighbours_A": {"Ru": [2.48], "Cu": [2.58, 2.58, 2.59, 2.6, 2.62, 2.65, 2.65, 2.69, 2.72]}, "guest_Voronoi_volume_A3": 13.7, "largest_move_of_the_host_A": 0.32, "guest_Bader_charge_e": -0.42, "segregation_energy_eV": -0.43}}, {"form": "in place of Cu, 1.1 Å from the plane", "such_places_per_nm2": 4.17, "r²SCAN": {"site_without_the_guest": {"neighbours": "9 Cu at a mean 2.53 Å and 3 Ru at a mean 2.80 Å", "Voronoi_volume_A3": 12.2}, "guest_to_neighbours_A": {"Ru": [2.49, 3.1], "Cu": [2.51, 2.58, 2.6, 2.6, 2.61, 2.65, 2.67, 2.75, 2.82]}, "guest_Voronoi_volume_A3": 13.7, "largest_move_of_the_host_A": 0.5, "guest_Bader_charge_e": -0.42, "segregation_energy_eV": -0.27}}, {"form": "in place of Cu, 1.1 Å from the plane", "such_places_per_nm2": 4.17, "r²SCAN": {"site_without_the_guest": {"neighbours": "9 Cu at a mean 2.54 Å and 3 Ru at a mean 2.73 Å", "Voronoi_volume_A3": 12.2}, "guest_to_neighbours_A": {"Cu": [2.5, 2.55, 2.59, 2.63, 2.66, 2.71, 2.74, 2.78, 2.79], "Ru": [2.51, 2.83, 3.08]}, "guest_Voronoi_volume_A3": 13.6, "largest_move_of_the_host_A": 0.35, "guest_Bader_charge_e": -0.41, "segregation_energy_eV": -0.12}}, {"form": "in place of Cu, 1.1 Å from the plane", "such_places_per_nm2": 4.17, "r²SCAN": {"site_without_the_guest": {"neighbours": "9 Cu at a mean 2.54 Å and 3 Ru at a mean 2.81 Å", "Voronoi_volume_A3": 12.2}, "guest_to_neighbours_A": {"Ru": [2.5, 2.83], "Cu": [2.51, 2.53, 2.6, 2.61, 2.64, 2.7, 2.72, 2.78, 2.79]}, "guest_Voronoi_volume_A3": 13.6, "largest_move_of_the_host_A": 0.41, "guest_Bader_charge_e": -0.42, "segregation_energy_eV": -0.11}}, {"form": "in place of Cu, 3.2 Å from the plane", "such_places_per_nm2": 4.17, "r²SCAN": {"site_without_the_guest": {"neighbours": "12 Cu at a mean 2.53 Å", "Voronoi_volume_A3": 11.4}, "guest_to_neighbours_A": {"Cu": [2.54, 2.58, 2.6, 2.61, 2.62, 2.62, 2.62, 2.64, 2.66, 2.7, 2.7, 2.72]}, "guest_Voronoi_volume_A3": 12.9, "largest_move_of_the_host_A": 0.15, "guest_Bader_charge_e": -0.46, "segregation_energy_eV": -0.03}}, {"form": "in place of Cu, 3.2 Å from the plane", "such_places_per_nm2": 4.17, "r²SCAN": {"site_without_the_guest": {"neighbours": "12 Cu at a mean 2.53 Å", "Voronoi_volume_A3": 11.4}, "guest_to_neighbours_A": {"Cu": [2.49, 2.58, 2.6, 2.61, 2.61, 2.63, 2.67, 2.67, 2.67, 2.67, 2.69, 2.72]}, "guest_Voronoi_volume_A3": 12.9, "largest_move_of_the_host_A": 0.18, "guest_Bader_charge_e": -0.45, "segregation_energy_eV": 0.0}}, {"form": "in place of Cu, 3.3 Å from the plane (the tightest site)", "such_places_per_nm2": 1.39, "r²SCAN": {"site_without_the_guest": {"neighbours": "12 Cu at a mean 2.52 Å", "Voronoi_volume_A3": 11.3}, "guest_to_neighbours_A": {"Cu": [2.6, 2.6, 2.61, 2.61, 2.62, 2.62, 2.63, 2.63, 2.63, 2.65, 2.66, 2.66]}, "guest_Voronoi_volume_A3": 12.8, "largest_move_of_the_host_A": 0.14, "guest_Bader_charge_e": -0.45, "segregation_energy_eV": 0.1}}], "lowest_form": {"segregation_energy_eV": {"r²SCAN": -0.43, "PBEsol": -0.42, "RPBE": -0.41}, "agreement": "The methods agree on the sign. In r²SCAN, PBEsol and RPBE the interface binds the guest. They span 0.02 eV, or 5% of the largest."}, "cohesion": {"method": "The cell is parted between its two materials by 13 Å of vacuum, with a dipole correction, and relaxed. The change in the work of separation is the guest's energy on the faces less that in its lowest form at the interface (Rice and Wang's measure), so a positive one strengthens it and a negative one embrittles it. This is ideal brittle parting, with no plasticity, and it matters only as far as the guest gathers there. r²SCAN relaxed 6 of the potential's forms on the faces. The two materials stay joined at the cell's second interface.", "lab_check": "This sort missed its lab check, of the sign of a guest's effect on adhesion. With the guest in the lowest form that counted on either face, r²SCAN (in some cases r²SCAN+rVV10) had the right sign in 12 of 13 cases where it lowers a measured adhesion, and in 6 of 11 where it raises one (3 of 11 before we found values on oxides' faces unsound, and stopped counting them). With the guest kept on the wire's face those were 9 of 13 and 9 of 11. Most of the measurements are loose, and a bare face can be far more reactive than a real one.", "doubts": ["Some of these results are doubtful; see the notes after them."], "with_the_guest_on_the_face_of_the_wire": {"form": "added, 2.0 Å beyond the outermost plane of the face of Cu", "r²SCAN": {"guest_to_neighbours_A": {"Cu": [2.5, 2.5, 2.5]}, "largest_move_of_the_host_A": 0.09, "guest_Bader_charge_e": -0.45, "change_in_work_function_eV": 0.02, "segregation_energy_eV": -4.22}, "change_in_work_of_separation_eV_per_guest": {"r²SCAN": -3.8, "PBEsol": -3.41, "RPBE": -3.3}, "at_this_coverage": {"r²SCAN": {"J_m2": -0.85, "percent_of_the_clean_work": -25.9}}, "agreement": "The methods agree on the sign. In r²SCAN, PBEsol and RPBE it lowers the work of this parting, which isn't the easiest. They span 0.50 eV, or 13% of the largest."}, "with_the_guest_on_the_face_of_the_other_material": {"form": "added, 2.1 Å beyond the outermost plane of the face of Ru", "r²SCAN": {"guest_to_neighbours_A": {"Ru": [2.6, 2.61, 2.61]}, "largest_move_of_the_host_A": 0.04, "guest_Bader_charge_e": -0.37, "change_in_work_function_eV": -0.2, "segregation_energy_eV": -4.49}, "change_in_work_of_separation_eV_per_guest": {"r²SCAN": -4.06, "PBEsol": -3.82, "RPBE": -3.67}, "at_this_coverage": {"r²SCAN": {"J_m2": -0.9, "percent_of_the_clean_work": -27.6}}, "agreement": "The methods agree on the sign. In r²SCAN, PBEsol and RPBE it lowers the work of separation of the interface. They span 0.39 eV, or 10% of the largest."}, "notes_on_the_results": {"doubts": ["The clean Cu parts more easily within itself, so this isn't where the joint would break, and its own atoms may also gain by staying on the other face."]}}, "structure": {"about": "The lowest form at the interface, relaxed in r²SCAN, in Å, from the guest outwards. The interface is normal to z.", "cell": [[8.849, 2.189, 0.0], [-6.32, 6.568, 0.0], [0.0, 0.0, 23.36]], "atoms": "Br 0.00 0.00 0.00; Ru -0.21 0.26 2.45; Cu 2.58 0.19 0.02; Cu 1.35 -2.20 0.07; Cu -0.06 -1.52 -2.10; Cu 1.26 0.81 -2.13; Cu -1.39 0.78 -2.09; Cu -1.34 -2.28 0.09; Cu 1.12 2.40 -0.01; Cu -1.49 2.24 0.03; Cu -2.72 -0.04 0.07; Ru 0.39 -2.32 2.41; Ru 2.32 -0.53 2.41; Cu 2.49 -1.41 -2.02; Ru -2.14 -1.55 2.39; Cu -2.58 -1.46 -2.00; Cu -0.12 2.97 -2.04; Ru 1.73 2.07 2.40; Ru -2.74 1.02 2.37; Ru -0.80 2.83 2.38; Cu 3.73 -2.07 0.11; Cu 1.20 -3.64 -1.99; Cu 1.21 -0.72 -4.09; Cu 3.77 0.79 -2.02; Cu -1.32 -0.73 -4.08; Cu 2.47 2.96 -2.02; Cu -0.06 1.47 -4.10; Cu -1.34 -3.66 -1.98; Cu -3.86 0.77 -1.99; Cu -2.63 2.98 -2.00; Cu -3.87 2.20 0.13; Ru 0.84 -0.85 4.51; Ru -1.70 -0.11 4.51; Ru 0.21 1.73 4.49; Ru 2.94 -3.05 2.37; Ru -1.45 -4.11 2.38; Cu 5.01 0.06 0.13; Cu 2.50 1.47 -4.11; Cu -0.06 -2.95 -4.09; Cu -2.60 1.49 -4.09; Cu -5.21 0.14 0.10; Ru -4.64 -0.87 2.38; Ru -1.07 -2.66 4.51; Ru 2.74 0.98 4.49; Ru 4.85 -1.23 2.39; Cu 4.98 -1.42 -1.98; Cu 2.46 -2.90 -4.07; Cu 3.74 -0.71 -4.07; Cu 1.20 3.64 -4.07; Ru -2.31 2.45 4.50; Cu -2.58 -2.92 -4.05; Cu -3.82 -0.71 -4.07; Cu -1.34 3.67 -4.07; Ru 1.47 -3.40 4.50; Ru 3.37 -1.57 4.51; Ru -5.25 1.70 2.36; Ru -3.58 -1.94 4.52; Cu -0.05 -0.02 -6.15; Ru -4.21 0.62 4.50; Cu 6.15 -2.16 0.13; Cu 2.48 -0.02 -6.14; Cu 1.22 2.17 -6.14; Cu 1.21 -2.21 -6.14; Cu -1.31 -2.21 -6.12; Ru -0.21 0.27 6.64; Cu -1.31 2.19 -6.14; Cu -2.57 0.00 -6.13; Cu -5.10 1.46 -4.07; Cu -6.39 2.28 0.11; Ru 2.31 -0.46 6.64; Ru 0.42 -2.29 6.66; Ru 1.68 2.08 6.64; Ru -2.11 -1.56 6.68; Ru -2.74 1.00 6.66; Ru -0.85 2.82 6.66; Cu 3.73 -2.20 -6.13; Cu -3.84 2.18 -6.14; Ru 5.90 -2.29 4.51; Ru 2.94 -3.02 6.66; Cu 5.02 -0.01 -6.12; Cu -5.08 -0.02 -6.14; Ru -1.49 -4.12 6.67; Ru -4.64 -0.83 6.66; Ru -6.75 1.35 4.49; Cu 1.23 0.69 -8.20; Cu -0.05 -1.50 -8.19; Ru 4.83 -1.19 6.67; Cu -1.30 0.71 -8.20; Ru -5.28 1.72 6.65; Cu -0.02 2.88 -8.18; Cu -2.56 -1.49 -8.17; Cu 2.47 -1.51 -8.19; Ru 0.86 -0.84 8.76; Ru -1.66 -0.10 8.77; Ru 0.17 1.72 8.76; Cu 3.76 0.68 -8.18; Cu 2.51 2.86 -8.19; Cu 6.27 -2.21 -6.12; Cu -1.29 -3.70 -8.16; Cu -2.57 2.89 -8.20; Cu -3.82 0.69 -8.20; Cu 1.22 -3.70 -8.20; Cu -6.36 2.16 -6.13; Ru -1.04 -2.69 8.76; Ru 2.73 1.03 8.76; Ru -2.35 2.47 8.78; Ru 3.35 -1.52 8.77; Ru 1.46 -3.40 8.78; Ru -3.57 -1.88 8.76; Ru 2.07 3.53 8.77; Cu 5.01 -1.50 -8.16; Ru -4.20 0.65 8.78; Cu -1.31 -0.74 -10.22; Cu 0.00 1.42 -10.26; Cu 1.21 -0.79 -10.26; Cu 2.51 1.37 -10.26; Cu -0.03 -2.97 -10.23; Cu -2.55 1.42 -10.28; Ru 5.84 -2.28 8.76; Cu 1.29 3.57 -10.22; Cu -2.55 -2.98 -10.17; Cu 3.73 -0.83 -10.22; Cu -1.27 3.58 -10.23; Cu -3.83 -0.81 -10.23; Cu 2.48 -2.99 -10.28; Cu -0.07 -0.04 11.01; Cu -1.21 2.08 11.03; Cu 1.32 2.12 11.01; Cu 2.50 -0.17 11.01; Cu 1.23 -2.22 11.03; Cu -2.68 -0.10 11.06; Cu -1.36 -2.17 11.15; Cu -5.06 1.38 -10.28; Cu -3.81 2.10 11.00; Cu 3.85 -2.40 11.06; Cu -5.11 -0.14 11.03; Cu 4.99 -0.22 11.15; Cu -6.27 2.22 11.06; Cu 6.44 -2.27 11.15"}, "run_times": ["relaxations with the learned potential PET-MAD, which propose the guest's sites, 3 runs (108 to 139 atoms): 99 to 199 s each on 16 vCPUs (AMD EPYC, Intel Xeon).", "r²SCAN relaxation, 15 runs (108 to 139 atoms): 82 to 1,561 s each on 8 vCPUs (AMD EPYC, Intel Xeon).", "r²SCAN single point, with a search for lower electronic states, in the DFT code, 2 runs (108 to 139 atoms): 354 to 867 s each on 16 vCPUs (AMD EPYC).", "r²SCAN single point, with a search for lower electronic states, in the DFT code (108 atoms): 31 s on one H200.", "PBEsol stresses of the perfect crystal, for its lattice, in the DFT code (1 atoms): 4 s on 16 vCPUs (AMD EPYC).", "PBEsol single point, with a search for lower electronic states, in the DFT code, 2 runs (108 atoms): 319 to 422 s each on 8 vCPUs (AMD EPYC).", "RPBE stresses of the perfect crystal, for its lattice, in the DFT code (1 atoms): 5 s on 16 vCPUs (AMD EPYC).", "RPBE single point, with a search for lower electronic states, in the DFT code, 2 runs (108 atoms): 466 to 794 s each on 8 vCPUs (AMD EPYC, Intel Xeon).", "r²SCAN single point, with a search for lower electronic states, in the DFT code, 12 runs (139 to 140 atoms): 56 to 104 s each on one H100.", "PBEsol single point, with a search for lower electronic states, in the DFT code, 5 runs (139 to 140 atoms): 26 to 54 s each on one H100.", "RPBE single point, with a search for lower electronic states, in the DFT code, 4 runs (139 to 140 atoms): 27 to 45 s each on one H100.", "RPBE single point, with a search for lower electronic states, in the DFT code, 2 runs (139 atoms): 28 to 43 s each on one H200.", "r²SCAN relaxation, 7 runs (139 to 140 atoms): 14 to 17 s each on one H100.", "PBEsol single point, with a search for lower electronic states, in the DFT code (139 atoms): 40 s on one H200."]}